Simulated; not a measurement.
{"formula": "TiPd3Pt6", "space_group": "P2_1/m", "property": "electric field gradients and quadrupole couplings", "method": {"name": "r²SCAN", "program": "our DFT code", "known_error": "These runs use's own PAW data, which differ from the ground state's."}, "notes": ["The gradients are for atoms at rest. Vzz is the tensor's principal value of largest size. A coupling is the size of eQVzz/h, for the isotope's tabulated quadrupole moment Q (Stone, IAEA, INDC(NDS)-0833, 2021). A site's number counts its element's sites in the structure's order.", "Spin–orbit coupling is left out, which can move the gradients at and beside Pt. In our tests it moved some heavy elements' by next to nothing, and Bi's in Bi₂Se₃ by over half."], "caution": "Some of these results are doubtful; see the notes after them.", "structure": {"cell": {"a": 8.772, "b": 3.902, "c": 8.849, "beta": 90.45}, "sites": [["Ti", "2e", 0.0609, 0.25, 0.3819], ["Pd", "2e", 0.2501, 0.25, 0.9915], ["Pd", "2e", 0.4502, 0.25, 0.5999], ["Pd", "2e", 0.651, 0.25, 0.2063], ["Pt", "2e", 0.1363, 0.25, 0.6861], ["Pt", "2e", 0.3471, 0.25, 0.3004], ["Pt", "2e", 0.5521, 0.25, 0.9026], ["Pt", "2e", 0.7638, 0.25, 0.5024], ["Pt", "2e", 0.8494, 0.25, 0.7981], ["Pt", "2e", 0.9514, 0.25, 0.1043]], "relaxed_in": "r²SCAN", "starting_structure": "a calculated one from the Alexandria database"}, "values": {"sites": {"Ti": {"Vzz_1e21_V_per_m2": -1.1, "asymmetry": 0.93, "isotope": "49Ti", "quadrupole_coupling_size_MHz": 6.54, "highest_NQR_line_MHz": 1.27}, "Pd1": {"Vzz_1e21_V_per_m2": -2.24, "asymmetry": 0.94, "isotope": "105Pd", "quadrupole_coupling_size_MHz": 35.8, "highest_NQR_line_MHz": 9.56}, "Pd2": {"Vzz_1e21_V_per_m2": 0.6, "asymmetry": 0.41, "isotope": "105Pd", "quadrupole_coupling_size_MHz": 9.59, "highest_NQR_line_MHz": 2.79}, "Pd3": {"Vzz_1e21_V_per_m2": 1.43, "asymmetry": 0.3, "isotope": "105Pd", "quadrupole_coupling_size_MHz": 22.9, "highest_NQR_line_MHz": 6.74}, "Pt1": {"Vzz_1e21_V_per_m2": 7.76, "asymmetry": 0.69, "Vzz_axis": "at 52° to its shortest bond (to Ti)"}, "Pt2": {"Vzz_1e21_V_per_m2": 5.27, "asymmetry": 0.21, "Vzz_axis": "along its bonds to Pd and Ti"}, "Pt3": {"Vzz_1e21_V_per_m2": -2.13, "asymmetry": 0.14, "Vzz_axis": "at 85° to its shortest bond (to Pt)"}, "Pt4": {"Vzz_1e21_V_per_m2": 7.75, "asymmetry": 0.69, "Vzz_axis": "at 52° to its shortest bond (to Ti)"}, "Pt5": {"Vzz_1e21_V_per_m2": 4.72, "asymmetry": 0.62, "Vzz_axis": "along b"}, "Pt6": {"Vzz_1e21_V_per_m2": 5.58, "asymmetry": 0.65, "Vzz_axis": "along its bonds to Pt and Ti"}}}, "ground_state": {"method": "r²SCAN", "program": "our DFT code", "energy_above_hull_meV_per_atom": 25, "magnetic_order": "none"}, "notes_on_the_results": {"notes": ["At Pt3, a coarser mesh of k-points changes the gradient by 9%.", "By Löwdin's projections in our DFT code, Pt1's d orbitals hold 8.94 electrons, and dxy + dx²−y² − (dxz + dyz)/2 − dz² is −0.03, with z along the axis of Vzz; Pt4's d orbitals hold 8.95 electrons, and dxy + dx²−y² − (dxz + dyz)/2 − dz² is −0.04, with z along the axis of Vzz; Pt6's d orbitals hold 8.96 electrons, and dxy + dx²−y² − (dxz + dyz)/2 − dz² is +0.05, with z along the axis of Vzz. These counts move charge from anions to cations, so they compare only between sites with like neighbours, and to about 0.03 electron. A positive imbalance makes Vzz more positive, but uneven p orbitals, which aren't counted, often outweigh it.", "The gradient at Pd1, Pd2, Pd3, Pt1, Pt2, Pt3, Pt4, Pt5 and Pt6 is what is left of large parts that cancel. In our repeats of gradients over 0.3 × 10²¹ V/m² that passed our other checks, our DFT code's and VASP's sizes differed by over a quarter at 3 of 36 sites of Pd.", "At Ti, Pd1, Pd2 and Pd3, a coarser mesh of k-points may change the gradient by up to a quarter, or by 0.04 × 10²¹ V/m² where it is small.", "We haven't compared a gradient at Pt1, Pt2, Pt3, Pt4, Pt5 and Pt6 with measurement, so the known error doesn't cover it.", "Where the asymmetry is near 1, Vzz's sign and axis say little."]}, "run_times": {"this_property": ["Our DFT code, r²SCAN single point with electric field gradients (20 atoms, 600 k-points): 2.5 min on 16 vCPUs (Intel Xeon).", "Our DFT code, r²SCAN single point with electric field gradients on a coarser k-mesh as a check (20 atoms, 288 k-points): 48 s on 16 vCPUs (Intel Xeon).", "Our DFT code, r²SCAN single point (20 atoms, 288 k-points): 48 s on 16 vCPUs (Intel Xeon).", "Together these used 66 vCPU-minutes."]}}